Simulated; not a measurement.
{"series": "Ions by the loss of SiCl3 from M(SiCl3)Cl2, in the gas", "what_changes": "the central atom, M", "about": "These values are gathered from the members' own records, and the series may have further members that aren't given here. A pair of members is compared in the methods that have both. The methods disagree on it if two put it in opposite orders, each by more than any stated margin, and it's otherwise too close to tell if one is within that margin. Signs are counted likewise. A percentage is null where the mean size is within the margin. Agreement between methods doesn't show that they're right.", "quantities": [{"quantity": "the threshold at 0 K of dissociative attachment, with the electron on what is lost, in eV", "methods_and_checks": ["A threshold is the least energy that an electron has to bring for the parts at rest, with no barrier or resonance calculated, and a negative one means that the step gives out energy. Single points in PySCF, in a triple-zeta basis with diffuse functions (quadruple zeta for CCSD(T)), on ωB97X-D3(BJ) structures, with a shared spin–orbit shift and, unless the value is vertical, zero-point energy. A member may never have been made. Each ion has the lowest form that any start reached. Other isomers weren't searched for, and may lie lower. Thresholds of attachment aren't checked against measurements."], "members": [{"member": "e⁻ + B(SiCl3)Cl2 → BCl2 + SiCl3⁻", "ωB97M-V": 0.8, "PBE0-D3(BJ)": 0.8, "r²SCAN-D4": 0.71, "B2GP-PLYP-D3(BJ)": 0.86, "CCSD(T)": 0.86}, {"member": "e⁻ + Al(SiCl3)Cl2 → AlCl2 + SiCl3⁻", "ωB97M-V": 0.03, "PBE0-D3(BJ)": 0.09, "r²SCAN-D4": 0.04, "B2GP-PLYP-D3(BJ)": 0.14, "CCSD(T)": 0.14}, {"member": "e⁻ + Ga(SiCl3)Cl2 → GaCl2 + SiCl3⁻", "ωB97M-V": -0.16, "PBE0-D3(BJ)": -0.04, "r²SCAN-D4": -0.04, "B2GP-PLYP-D3(BJ)": 0.04, "CCSD(T)": 0.01}, {"member": "e⁻ + In(SiCl3)Cl2 → InCl2 + SiCl3⁻", "ωB97M-V": -0.45, "PBE0-D3(BJ)": -0.37, "r²SCAN-D4": -0.41, "B2GP-PLYP-D3(BJ)": -0.3, "CCSD(T)": -0.35}, {"member": "e⁻ + Si(SiCl3)Cl2 → SiCl2 + SiCl3⁻", "ωB97M-V": -1.61, "PBE0-D3(BJ)": -1.11, "r²SCAN-D4": -1.03, "B2GP-PLYP-D3(BJ)": -1.24, "CCSD(T)": -1.38}], "agreement": {"margin": 0.05, "all methods": {"on_each_member's_sign": {"agree": 3, "disagree": 0, "too_close_to_tell": 2}, "on_each_pair's_order": {"agree": 10, "disagree": 0}}, "PBE0-D3(BJ) against ωB97M-V": {"on_each_member's_sign": {"agree": 3, "disagree": 0, "too_close_to_tell": 2}, "on_each_pair's_order": {"agree": 10, "disagree": 0}, "mean_difference": 0.152, "mean_absolute_difference_as_percent_of_the_mean_size": 24.9, "mean_absolute_difference_in_changes_between_members_as_percent_of_their_mean_size": 20.0}, "r²SCAN-D4 against ωB97M-V": {"on_each_member's_sign": {"agree": 3, "disagree": 0, "too_close_to_tell": 2}, "on_each_pair's_order": {"agree": 10, "disagree": 0}, "mean_difference": 0.132, "mean_absolute_difference_as_percent_of_the_mean_size": 27.5, "mean_absolute_difference_in_changes_between_members_as_percent_of_their_mean_size": 27.4}, "B2GP-PLYP-D3(BJ) against ωB97M-V": {"on_each_member's_sign": {"agree": 3, "disagree": 0, "too_close_to_tell": 2}, "on_each_pair's_order": {"agree": 10, "disagree": 0}, "mean_difference": 0.178, "mean_absolute_difference_as_percent_of_the_mean_size": 29.2, "mean_absolute_difference_in_changes_between_members_as_percent_of_their_mean_size": 13.4}, "CCSD(T) against ωB97M-V": {"on_each_member's_sign": {"agree": 3, "disagree": 0, "too_close_to_tell": 2}, "on_each_pair's_order": {"agree": 10, "disagree": 0}, "mean_difference": 0.134, "mean_absolute_difference_as_percent_of_the_mean_size": 22.0, "mean_absolute_difference_in_changes_between_members_as_percent_of_their_mean_size": 7.7}}}, {"quantity": "the threshold at 0 K of dissociative ionisation, in eV", "methods_and_checks": ["A threshold is the least energy that an electron has to bring for the parts at rest, with no barrier or resonance calculated, and a negative one means that the step gives out energy. Single points in PySCF, in a triple-zeta basis with diffuse functions (quadruple zeta for CCSD(T)), on ωB97X-D3(BJ) structures, with a shared spin–orbit shift and, unless the value is vertical, zero-point energy. A member may never have been made. Each ion has the lowest form that any start reached. Other isomers weren't searched for, and may lie lower. The check that follows covers only the members that are marked as within it. On 16 measured thresholds of dissociative ionisation (of halomethanes, three hydrides and three carbonyls), ωB97M-V is off by a mean of 0.25 eV (2.1%), which passes the limit of 3% that was set beforehand, as do its trends."], "members": [{"member": "e⁻ + B(SiCl3)Cl2 → BCl2⁺ + SiCl3 + 2 e⁻", "ωB97M-V": 11.02, "PBE0-D3(BJ)": 11.04, "r²SCAN-D4": 10.88, "B2GP-PLYP-D3(BJ)": 11.0, "CCSD(T)": 11.11}, {"member": "e⁻ + Al(SiCl3)Cl2 → AlCl2⁺ + SiCl3 + 2 e⁻", "ωB97M-V": 10.79, "PBE0-D3(BJ)": 10.82, "r²SCAN-D4": 10.69, "B2GP-PLYP-D3(BJ)": 10.8, "CCSD(T)": 10.88}, {"member": "e⁻ + Ga(SiCl3)Cl2 → GaCl2⁺ + SiCl3 + 2 e⁻", "ωB97M-V": 10.99, "PBE0-D3(BJ)": 10.93, "r²SCAN-D4": 10.92, "B2GP-PLYP-D3(BJ)": 10.99, "CCSD(T)": 11.04}, {"member": "e⁻ + In(SiCl3)Cl2 → InCl2⁺ + SiCl3 + 2 e⁻", "ωB97M-V": 10.66, "PBE0-D3(BJ)": 10.57, "r²SCAN-D4": 10.52, "B2GP-PLYP-D3(BJ)": 10.68, "CCSD(T)": 10.68}, {"member": "e⁻ + Si(SiCl3)Cl2 → SiCl2⁺ + SiCl3 + 2 e⁻", "ωB97M-V": 11.04, "PBE0-D3(BJ)": 11.15, "r²SCAN-D4": 10.99, "B2GP-PLYP-D3(BJ)": 11.11, "CCSD(T)": 11.16}], "agreement": {"margin": 0.05, "all methods": {"on_each_member's_sign": {"agree": 5, "disagree": 0}, "on_each_pair's_order": {"agree": 7, "disagree": 0, "too_close_to_tell": 3}}, "PBE0-D3(BJ) against ωB97M-V": {"on_each_member's_sign": {"agree": 5, "disagree": 0}, "on_each_pair's_order": {"agree": 7, "disagree": 0, "too_close_to_tell": 3}, "mean_difference": 0.002, "mean_absolute_difference_as_percent_of_the_mean_size": 0.6, "mean_absolute_difference_in_changes_between_members_as_percent_of_their_mean_size": 49.5}, "r²SCAN-D4 against ωB97M-V": {"on_each_member's_sign": {"agree": 5, "disagree": 0}, "on_each_pair's_order": {"agree": 7, "disagree": 0, "too_close_to_tell": 3}, "mean_difference": -0.1, "mean_absolute_difference_as_percent_of_the_mean_size": 0.9, "mean_absolute_difference_in_changes_between_members_as_percent_of_their_mean_size": 25.3}, "B2GP-PLYP-D3(BJ) against ωB97M-V": {"on_each_member's_sign": {"agree": 5, "disagree": 0}, "on_each_pair's_order": {"agree": 7, "disagree": 0, "too_close_to_tell": 3}, "mean_difference": 0.016, "mean_absolute_difference_as_percent_of_the_mean_size": 0.2, "mean_absolute_difference_in_changes_between_members_as_percent_of_their_mean_size": 20.2}, "CCSD(T) against ωB97M-V": {"on_each_member's_sign": {"agree": 5, "disagree": 0}, "on_each_pair's_order": {"agree": 7, "disagree": 0, "too_close_to_tell": 3}, "mean_difference": 0.074, "mean_absolute_difference_as_percent_of_the_mean_size": 0.7, "mean_absolute_difference_in_changes_between_members_as_percent_of_their_mean_size": 24.2}}}, {"quantity": "the threshold at 0 K of dissociative attachment, with the electron on what remains, in eV", "methods_and_checks": ["A threshold is the least energy that an electron has to bring for the parts at rest, with no barrier or resonance calculated, and a negative one means that the step gives out energy. Single points in PySCF, in a triple-zeta basis with diffuse functions (quadruple zeta for CCSD(T)), on ωB97X-D3(BJ) structures, with a shared spin–orbit shift and, unless the value is vertical, zero-point energy. A member may never have been made. Each ion has the lowest form that any start reached. Other isomers weren't searched for, and may lie lower. Thresholds of attachment aren't checked against measurements."], "members": [{"member": "e⁻ + B(SiCl3)Cl2 → BCl2⁻ + SiCl3", "ωB97M-V": 2.39, "PBE0-D3(BJ)": 2.43, "r²SCAN-D4": 2.31, "B2GP-PLYP-D3(BJ)": 2.48, "CCSD(T)": 2.34}, {"member": "e⁻ + Al(SiCl3)Cl2 → AlCl2⁻ + SiCl3", "ωB97M-V": 0.63, "PBE0-D3(BJ)": 0.66, "r²SCAN-D4": 0.64, "B2GP-PLYP-D3(BJ)": 0.74, "CCSD(T)": 0.71}, {"member": "e⁻ + Ga(SiCl3)Cl2 → GaCl2⁻ + SiCl3", "ωB97M-V": -0.25, "PBE0-D3(BJ)": -0.22, "r²SCAN-D4": -0.3, "B2GP-PLYP-D3(BJ)": -0.14, "CCSD(T)": -0.18}, {"member": "e⁻ + In(SiCl3)Cl2 → InCl2⁻ + SiCl3", "ωB97M-V": -0.73, "PBE0-D3(BJ)": -0.79, "r²SCAN-D4": -0.92, "B2GP-PLYP-D3(BJ)": -0.79, "CCSD(T)": -0.8}, {"member": "e⁻ + Si(SiCl3)Cl2 → SiCl2⁻ + SiCl3", "ωB97M-V": 0.34, "PBE0-D3(BJ)": 0.39, "r²SCAN-D4": 0.32, "B2GP-PLYP-D3(BJ)": 0.44, "CCSD(T)": 0.37}], "agreement": {"margin": 0.05, "all methods": {"on_each_member's_sign": {"agree": 5, "disagree": 0}, "on_each_pair's_order": {"agree": 10, "disagree": 0}}, "PBE0-D3(BJ) against ωB97M-V": {"on_each_member's_sign": {"agree": 5, "disagree": 0}, "on_each_pair's_order": {"agree": 10, "disagree": 0}, "mean_difference": 0.018, "mean_absolute_difference_as_percent_of_the_mean_size": 4.8, "mean_absolute_difference_in_changes_between_members_as_percent_of_their_mean_size": 3.2}, "r²SCAN-D4 against ωB97M-V": {"on_each_member's_sign": {"agree": 5, "disagree": 0}, "on_each_pair's_order": {"agree": 10, "disagree": 0}, "mean_difference": -0.066, "mean_absolute_difference_as_percent_of_the_mean_size": 8.1, "mean_absolute_difference_in_changes_between_members_as_percent_of_their_mean_size": 6.5}, "B2GP-PLYP-D3(BJ) against ωB97M-V": {"on_each_member's_sign": {"agree": 5, "disagree": 0}, "on_each_pair's_order": {"agree": 10, "disagree": 0}, "mean_difference": 0.07, "mean_absolute_difference_as_percent_of_the_mean_size": 10.8, "mean_absolute_difference_in_changes_between_members_as_percent_of_their_mean_size": 5.1}, "CCSD(T) against ωB97M-V": {"on_each_member's_sign": {"agree": 5, "disagree": 0}, "on_each_pair's_order": {"agree": 10, "disagree": 0}, "mean_difference": 0.012, "mean_absolute_difference_as_percent_of_the_mean_size": 6.9, "mean_absolute_difference_in_changes_between_members_as_percent_of_their_mean_size": 5.9}}}]}